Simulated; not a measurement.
{"formula": "MoRh6Pt", "space_group": "P4/mmm", "property": "Bader charges", "method": {"name": "r²SCAN, with Bader's analysis of the density", "program": "our DFT code", "known_error": "In our tests on over 100 crystals, our DFT code's and VASP's mean charges of an element differed by 0.01 e in the median, and by about 0.3 e at most, in perchlorates, where our DFT code's match a calculation with all the electrons."}, "notes": ["Sites are numbered by element in the order of the structure's list, and are given only where an element's atoms differ by 0.05 e or more.", "A Bader charge is not an oxidation state: in a salt it's usually smaller, and in an alloy it also counts how the atoms share the space.", "Our own script averages the atoms' charges, and gives any maximum of the density on a bond between two like atoms of a non-metal or metalloid to those atoms.", "Electrons between the atoms, as in an electride, count as an atom's unless the density has a maximum there.", "The values leave out spin–orbit coupling."], "structure": {"cell": {"a": 3.836, "c": 7.66}, "sites": [["Mo", "1a", 0, 0, 0], ["Rh", "1c", 0.5, 0.5, 0], ["Rh", "1d", 0.5, 0.5, 0.5], ["Rh", "4i", 0, 0.5, 0.2424], ["Pt", "1b", 0, 0, 0.5]], "relaxed_in": "r²SCAN", "starting_structure": "a calculated one from the Alexandria database"}, "values": {"mean_charges_e": {"Mo": 1.07, "Rh": -0.12, "Pt": -0.35}, "charges_of_unlike_sites_e": {"Rh1": -0.26, "Rh2": 0.04, "Rh3": -0.12}, "mean_basin_volumes_Å3": {"Mo": 12.2, "Rh": 14.1, "Pt": 16.2}}, "ground_state": {"method": "r²SCAN", "program": "our DFT code", "energy_above_hull_meV_per_atom": 36, "magnetic_order": "none"}, "run_times": {"this_property": ["Our DFT code, r²SCAN single point with Bader charges (8 atoms, 810 k-points): 26 s on 4 vCPUs (AMD EPYC)."]}}